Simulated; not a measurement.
{"formula": "ZrCoPdZn", "space_group": "F-43m", "property": "magnetocrystalline anisotropy and orbital moments", "method": {"name": "r²SCAN with spin–orbit coupling, in the projected form, by second variation, summed by tetrahedra", "program": "dft", "known_error": "On 20 ferromagnetic metals in our tests, given their measured structures and orders, it had the measured easy direction for 16 and the anisotropy constant within a factor of two for 10, but another order can reverse its sign. r²SCAN has no unique form for spins that can tilt. On 60 random magnets with small cells, in the DFT code but with smearing, older PAW data and coarser k-meshes, the spin–orbit part in its multicollinear form, which we trust less, differed from the projected form's by a median of 21%, and had the other sign for 6. In the projected form, second variation came within 10% of self-consistent runs for 56 of the 58 of those that had both."}, "notes": ["The anisotropy is for 0 K, and includes the dipolar energy. We haven't tested the orbital moments against measurements.", "The remaining notes are on the crystal's structure and ground state.", "r²SCAN puts the magnetic metals Cr, Fe and Co too low in energy beside many of their compounds, so one that has been made can seem unstable, most of all where that element is among its competing phases.", "r²SCAN can give a metal moments that are too large, or that the real one lacks, and can choose the wrong order."], "values": {"anisotropy_constant_MJ_per_m3": -0.52, "anisotropy_energy_meV_per_magnetic_atom": -0.2, "easy_plane_at_right_angles_to": "c", "direction_is_clear_of_the_k_point_error": true, "orbital_moments_μB": {"spins along c": {"Co": 0.057, "Pd": 0.012}, "spins along a": {"Co": 0.057, "Pd": 0.004}}}, "structure": {"cell": {"a": 6.252}, "sites": [["Zr", "4a", 0, 0, 0], ["Co", "4c", 0.25, 0.25, 0.25], ["Pd", "4d", 0.75, 0.75, 0.75], ["Zn", "4b", 0.5, 0.5, 0.5]], "relaxed_in": "r²SCAN", "starting_structure": "a calculated one from the Open Quantum Materials Database"}, "ground_state": {"method": "r²SCAN", "program": "dft", "energy_above_hull_meV_per_atom": 38, "magnetic_order": "antiferromagnetic"}, "notes_on_the_results": {"notes": ["In the calculated order, spins are opposed in 2/3 of the Co–Co pairs at 4.42 Å and in none at 6.25 Å. The real crystal's pattern can be another.", "Spin–orbit coupling is added to the collinear state by second variation. In r²SCAN the spin moments within atomic spheres are Co ±1.58, Pd ±0.07 μB.", "The spins lie in the plane at right angles to c. Along c they cost 0.198 meV per magnetic atom more, so K = −0.52 MJ/m³, to within about 0.03 from the k-points and how they are summed. The order has less symmetry than the crystal, and this is for the domain whose spins are reversed by the shortest step along [011] and kept by that along [110].", "In meV per magnetic atom, the energy along a less that along c is made of −0.192 from spin–orbit coupling in second variation with smearing, +0.001 from removing the smearing and −0.006 from the dipolar fields between the atoms (without a sample's shape). Half the change in each element's spin–orbit energy is Zr +0.050, Co −0.095, Pd −0.159, Zn +0.012. That splits what two elements cause together equally between them, and would add up to the first part if second order were exact.", "Orbital moments are means over a site's atoms, projected on orthogonalised (Löwdin) atomic orbitals, in second variation, and positive where parallel to the atom's spin.", "The dipolar part is summed over the spin density of the run without spin–orbit coupling. It leaves out each atom's field on itself, taking an atom to be all the points that lie nearest to it.", "In its projected form, r²SCAN sees the spin density only along the direction that is being tested, so a tilt of the spins away from that direction has no exchange field.", "The finest k-mesh has 3,456 points. The directions' energies are summed on it by tetrahedra, which have no smearing but converge more slowly with the k-mesh. The density, the spin and orbital moments and the elements' shares have a Gaussian smearing of 0.1 eV. The PAW data and the cutoff, of 561 eV, are the defaults of the DFT code."]}, "run_times": {"this_property": ["r²SCAN single point (8 atoms, 432 k-points, spin-polarised): 36 s on 4 vCPUs (Intel Xeon).", "NumPy and SciPy, dipolar sum over the spin density: 5 s on 4 vCPUs (Intel Xeon).", "r²SCAN single point with force-theorem magnetic anisotropy, continued from the converged state (8 atoms, 432 k-points, 3,456-point k-mesh for the non-self-consistent bands, spin-polarised): 5.0 min on 4 vCPUs (Intel Xeon).", "Together these used 23 vCPU-minutes."]}}